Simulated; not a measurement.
{"material": "amorphous Si₇₈B₂₂ oxide", "family": "silicate glasses and oxynitrides", "design": {"base": "Si", "second": "B", "second_percent": 22, "third": null, "third_percent": 0, "fourth": null, "fourth_percent": 0, "nitrogen": 0}, "nominal_atomic_percent": {"B": 7.61, "O": 65.4, "Si": 26.99}, "method": "One cell of this glass, which learned potentials quenched from the melt and DFT then relaxed. One cell's values scatter about the glass's. Springs kept the hot anions from pairing. So fast a quench leaves more disorder than a real glass has, and the composition may really crystallise or unmix. VASP then calculated the cells in r²SCAN+rVV10 at one k-point, without spin. A cell counts as relaxed if no force is over 0.15 eV/Å. A learned potential proposes how the ions follow a strain or a field, and directions in which it slides are pinned. That can leave one cell's modulus a fifth too high. The moduli are Voigt's averages, an upper bound. Neighbours are counted within 1.32 times the cation's usual distance to its three nearest anions, and their means are over the cations. The mean bond length averages each kind of bond's median. The formation energy is from the elements' crystals and molecules, whose runs had their own cutoff and k-meshes, with no correction. The electrons' responses are plain r²SCAN's. The spectrum is of independent electrons on a finer mesh, with the empty bands raised by HSE06's shift. Tauc's line is fitted where α is 30,000 to 200,000 per cm, and no gap is given where it ends well below the cells' lowest transitions. The index is at 633 nm, from ε∞ in a finite field, with that spectrum's dispersion.", "check_against_measurements": {"summary": "Against measurements on dense films and bulk glasses of oxides and oxynitrides, this method's mean error, and its root-mean-square error in a change, were: density 1% low and 5% (45 cases); Young's modulus 18% low and 21% (29 cases); index 1% high and 3% (34 cases); dielectric constant κ 3% low and 37% (76 cases); Tauc gap 13% low and 23% (31 cases, and 1 with no value). Over amorphous materials of all sorts, they were 1% high and 2% for 50 bond lengths, and 1% high and 13% for 53 coordination numbers. No formation energy or thermal conductivity was compared.", "properties": {"density": {"bar": "met", "least_change_taken_as_resolved": "12%"}, "Young's modulus": {"bar": "missed, with an error in a change of 21% (23% among films), against a bar of 11% and 64% for predicting no change", "least_change_taken_as_resolved": "26%"}, "refractive index": {"bar": "missed, with an error in a change of 4.1% among films, against a bar of 3.5% and 19% for predicting no change", "least_change_taken_as_resolved": "7%"}, "dielectric constant κ": {"bar": "missed, with an error in a change of 37% (45% among films), against a bar of 15% and 90% for predicting no change", "least_change_taken_as_resolved": "57%"}, "Tauc gap": {"bar": "missed, with an error in a change of 23%, against a bar of 9% and 39% for predicting no change", "least_change_taken_as_resolved": "26%"}, "mean bond length": {"bar": "missed, with an error in a change of 2.7% among films, against a bar of 2% and 22% for predicting no change", "least_change_taken_as_resolved": "4%"}, "mean coordination number": {"bar": "missed, with an error in a change of 13% (15% among films), against a bar of 10% and 69% for predicting no change", "least_change_taken_as_resolved": "17%"}}}, "atoms_in_the_cell": {"B": 8, "O": 68, "Si": 28}, "density_g_per_cm3": 2.098, "youngs_modulus_gpa": 53.913, "mean_coordination": 3.778, "mean_bond_length_angstrom": 1.574, "formation_energy_ev_per_atom": -2.896, "static_dielectric_constant": 3.64, "refractive_index": 1.451, "tauc_gap_ev": 8.467, "bulk_modulus_gpa": 32.931, "shear_modulus_gpa": 21.967, "electronic_dielectric_constant": 2.085, "hse06_gap_between_levels_at_gamma_ev": 7.415, "failures": [], "structure_from_the_learned_potential": {"cubic_cell_side_angstrom": 11.589, "positions_angstrom": {"B": [[1.369, 9.845, 1.141], [2.358, 5.83, 2.892], [11.302, 6.213, 4.44], [9.594, 7.722, 0.692], [3.282, 3.812, 0.92], [2.368, 4.226, 4.887], [9.669, 6.421, 10.284], [1.966, 2.861, 10.57]], "O": [[3.824, 5.019, 0.582], [4.861, 4.767, 8.9], [8.6, 3.094, 6.786], [11.547, 6.044, 5.752], [4.177, 1.095, 3.621], [6.114, 4.476, 6.469], [8.137, 4.297, 3.173], [7.714, 11.094, 1.5], [2.052, 4.46, 6.176], [4.929, 2.251, 8.289], [1.655, 1.698, 2.881], [11.456, 0.981, 1.026], [0.259, 7.281, 3.811], [1.0, 5.831, 8.071], [0.012, 11.281, 3.35], [8.62, 8.317, 1.418], [7.415, 9.433, 3.472], [5.911, 5.172, 2.29], [0.96, 9.741, 11.423], [1.515, 6.227, 1.882], [3.788, 0.029, 7.464], [10.128, 2.876, 11.525], [10.386, 0.584, 10.169], [2.817, 3.143, 9.543], [1.9, 11.025, 1.581], [6.345, 0.107, 8.25], [6.047, 2.935, 3.915], [6.896, 9.175, 8.148], [5.16, 7.284, 0.899], [1.172, 8.851, 2.034], [9.106, 11.395, 3.9], [9.82, 3.46, 9.048], [10.759, 7.256, 1.258], [3.709, 3.199, 2.07], [1.868, 9.918, 6.752], [11.458, 10.692, 8.226], [5.374, 8.127, 9.965], [6.212, 0.83, 11.457], [4.258, 9.067, 7.682], [6.598, 0.354, 3.745], [1.863, 5.026, 3.88], [5.603, 6.911, 7.622], [10.406, 5.4, 3.779], [5.103, 3.019, 10.842], [3.068, 3.116, 4.607], [3.661, 6.228, 2.899], [10.993, 10.205, 5.647], [8.488, 5.374, 5.603], [5.545, 9.852, 0.423], [8.876, 10.946, 8.309], [11.511, 8.235, 7.435], [5.554, 1.262, 5.95], [7.696, 2.975, 10.557], [3.237, 8.623, 11.323], [9.999, 9.05, 3.509], [6.756, 2.871, 1.393], [1.232, 7.827, 9.688], [7.556, 5.188, 8.187], [0.83, 2.153, 10.338], [2.241, 3.234, 0.263], [7.482, 10.471, 10.408], [9.394, 7.579, 10.952], [8.278, 6.946, 3.622], [10.387, 1.352, 7.59], [11.236, 3.732, 6.91], [2.529, 10.146, 9.295], [9.154, 5.257, 10.799], [10.453, 6.501, 9.181]], "Si": [[7.391, 10.582, 8.79], [4.661, 5.947, 1.644], [0.84, 0.482, 2.217], [10.446, 10.487, 4.141], [6.669, 3.81, 2.699], [5.931, 5.364, 7.862], [6.473, 2.418, 11.465], [0.235, 7.154, 8.605], [11.119, 1.636, 11.18], [7.756, 4.467, 6.7], [0.458, 7.418, 2.208], [0.641, 4.992, 6.749], [10.27, 0.11, 8.618], [6.753, 10.927, 0.19], [8.814, 5.477, 4.028], [1.993, 9.073, 10.375], [3.102, 10.194, 7.775], [5.595, 1.435, 4.351], [9.162, 3.668, 10.488], [7.712, 11.003, 3.136], [5.161, 0.892, 7.47], [4.421, 3.289, 9.394], [4.85, 8.488, 11.45], [10.024, 2.908, 7.565], [0.255, 9.754, 6.961], [5.527, 8.332, 8.364], [8.577, 8.399, 3.04], [3.119, 2.245, 3.246]]}}, "structure_relaxed_by_dft": {"cubic_cell_side_angstrom": 11.578, "positions_angstrom": {"B": [[1.37, 9.849, 1.136], [2.348, 5.83, 2.882], [11.299, 6.208, 4.441], [9.567, 7.726, 0.687], [3.286, 3.794, 0.913], [2.37, 4.225, 4.881], [9.647, 6.416, 10.269], [1.948, 2.871, 10.55]], "O": [[3.818, 5.013, 0.588], [4.86, 4.766, 8.901], [8.593, 3.078, 6.774], [11.554, 6.04, 5.752], [4.18, 1.083, 3.627], [6.105, 4.459, 6.466], [8.137, 4.282, 3.172], [7.713, 11.082, 1.501], [2.057, 4.455, 6.175], [4.942, 2.251, 8.299], [1.655, 1.702, 2.892], [11.459, 0.985, 1.02], [0.26, 7.276, 3.8], [1.009, 5.824, 8.077], [0.013, 11.261, 3.335], [8.589, 8.314, 1.417], [7.402, 9.43, 3.479], [5.905, 5.167, 2.293], [0.962, 9.762, 11.404], [1.498, 6.216, 1.87], [3.783, 0.043, 7.467], [10.084, 2.864, 11.519], [10.367, 0.576, 10.164], [2.802, 3.151, 9.52], [1.913, 11.023, 1.586], [6.341, 0.1, 8.254], [6.04, 2.94, 3.921], [6.906, 9.157, 8.142], [5.168, 7.275, 0.888], [1.162, 8.844, 2.016], [9.102, 11.386, 3.904], [9.8, 3.449, 9.04], [10.731, 7.258, 1.255], [3.721, 3.171, 2.056], [1.875, 9.901, 6.738], [11.464, 10.673, 8.226], [5.361, 8.125, 9.948], [6.204, 0.825, 11.445], [4.268, 9.067, 7.663], [6.607, 0.371, 3.745], [1.866, 5.026, 3.874], [5.601, 6.9, 7.611], [10.402, 5.389, 3.785], [5.069, 3.011, 10.848], [3.081, 3.12, 4.597], [3.648, 6.241, 2.884], [10.986, 10.194, 5.646], [8.477, 5.366, 5.6], [5.537, 9.847, 0.418], [8.879, 10.93, 8.293], [11.504, 8.222, 7.427], [5.563, 1.263, 5.956], [7.66, 2.977, 10.53], [3.23, 8.617, 11.321], [9.986, 9.041, 3.505], [6.748, 2.866, 1.392], [1.22, 7.82, 9.694], [7.553, 5.179, 8.182], [0.798, 2.18, 10.317], [2.24, 3.222, 0.255], [7.492, 10.46, 10.402], [9.367, 7.576, 10.934], [8.28, 6.934, 3.614], [10.392, 1.346, 7.586], [11.227, 3.732, 6.91], [2.535, 10.127, 9.281], [9.13, 5.251, 10.787], [10.435, 6.496, 9.167]], "Si": [[7.398, 10.566, 8.784], [4.659, 5.948, 1.643], [0.846, 0.489, 2.216], [10.442, 10.475, 4.137], [6.665, 3.804, 2.699], [5.926, 5.355, 7.855], [6.451, 2.415, 11.455], [0.233, 7.145, 8.602], [11.093, 1.639, 11.17], [7.748, 4.453, 6.693], [0.449, 7.413, 2.192], [0.651, 4.986, 6.754], [10.272, 0.102, 8.612], [6.752, 10.915, 0.19], [8.811, 5.466, 4.025], [1.988, 9.068, 10.369], [3.106, 10.188, 7.761], [5.595, 1.436, 4.357], [9.132, 3.664, 10.475], [7.708, 10.998, 3.138], [5.164, 0.894, 7.474], [4.407, 3.29, 9.39], [4.844, 8.482, 11.438], [10.017, 2.899, 7.558], [0.262, 9.739, 6.954], [5.529, 8.324, 8.348], [8.56, 8.393, 3.039], [3.127, 2.237, 3.244]]}}, "run_times": ["melt and quench on the learned potential PET-MAD-S 1.6 (with VASP's single points, to correct its pressure), 6 runs (101 to 104 atoms): 4,327 to 7,493 s each on 4 vCPUs (AMD EPYC, Intel Xeon).", "r²SCAN+rVV10 relaxation in VASP, 6 runs (101 to 104 atoms): 330 to 610 s each on 16 vCPUs (AMD EPYC, Intel Xeon).", "r²SCAN response to a field in VASP, 4 runs (101 to 104 atoms): 1,139 to 2,018 s each on 16 vCPUs (AMD EPYC).", "r²SCAN response to a field in VASP (again, by damped steps, as the Born charges had missed their sum rule), 2 runs (101 to 104 atoms): 1,521 to 1,716 s each on 16 vCPUs (AMD EPYC, Intel Xeon).", "r²SCAN+rVV10 force constants in VASP, 4 runs (101 to 104 atoms): 496 to 1,192 s each on 16 vCPUs (AMD EPYC).", "r²SCAN+rVV10 elastic constants in VASP, 6 runs (101 to 104 atoms): 534 to 1,659 s each on 16 vCPUs (AMD EPYC, Intel Xeon).", "HSE06 levels in VASP, 4 runs (101 to 104 atoms): 151 to 190 s each on 16 vCPUs (AMD EPYC, Intel Xeon).", "r²SCAN optical spectrum in VASP, 4 runs (101 to 104 atoms): 597 to 761 s each on 16 vCPUs (AMD EPYC)."]}